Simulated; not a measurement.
{"formula": "TmPdGa", "space_group": "Pnma", "property": "orbital make-up of the electronic states", "method": {"name": "r²SCAN, with Löwdin's projections of the states", "program": "our DFT code", "known_error": "In our tests on 61 crystals, our DFT code and VASP agreed within 0.05 eV on a centre and 1 point on a share nine times in ten, but another choice of orbitals often changes a share by 10 to 60% of itself, and typically moves a centre by 0.1 eV, or by 0.3 for an early metal's d and 0.7 for a metal's p."}, "notes": ["Our DFT code projects the states on free atoms' orbitals, made orthogonal by Löwdin's method, and our own script averages over energy, so counts and shares are approximate.", "A shell's centre is the mean energy of the middle 80% of its filled states, over all its element's atoms, and its marks are the means around their 10% and 90% points. Its count includes its share of the bonds, so a formally empty shell has one too.", "Energies are from the Fermi level, and states are counted down to −12 eV, or −17 for Tm 5d, Ga 4s and Ga 4p. A shell may have gaps between its marks, so its centre is a mean and needn't be a level. Weight in a distant band can pull a mark far out, and the centre too.", "Densities of states are of both spins, and are converged to about 5%, except beside narrow peaks and in dips. Those at the Fermi level are averaged over about 0.1 eV, so beside a steep edge they take in its tail.", "The rest of the states lies in shells that aren't named, such as most elements' outer s, or in no orbital, as between the atoms. Most metals' empty p shells aren't projected on, so their neighbours' counts and shares take in part of that weight.", "The d shell of Tm is wide enough to take in part of the neighbours' states, so its weight in the filled states and at the Fermi level can be too high.", "The remaining notes are on the crystal's structure and ground state.", "Tm is calculated as trivalent, with its 4f electrons held in the core, so their moment and levels are left out. Its PAW file is pslibrary's, regenerated with an added f projector that was set by agreement with VASP."], "caution": "The crystal's structure or ground state is in some doubt; see the notes after the results.", "structure": {"cell": {"a": 6.791, "b": 4.407, "c": 7.551}, "sites": [["Tm", "4c", 0.0151, 0.25, 0.2013], ["Pd", "4c", 0.2797, 0.25, 0.9051], ["Ga", "4c", 0.1799, 0.25, 0.5768]], "relaxed_in": "r²SCAN", "starting_structure": "a calculated one from the Materials Project"}, "values": {"filled_shells": {"Tm 5d": {"electrons_per_atom": 2.0, "centre_eV": -2.64, "lower_mark_eV": -6.5, "upper_mark_eV": -0.4}, "Pd 4d": {"electrons_per_atom": 9.2, "centre_eV": -3.67, "lower_mark_eV": -4.7, "upper_mark_eV": -2.5}, "Ga 4s": {"electrons_per_atom": 1.2, "centre_eV": -6.72, "lower_mark_eV": -8.3, "upper_mark_eV": -2.0}, "Ga 4p": {"electrons_per_atom": 2.4, "centre_eV": -2.61, "lower_mark_eV": -5.3, "upper_mark_eV": -0.4}}, "states_at_the_fermi_level_per_eV_per_atom": 0.51, "mean_states_per_eV_per_atom_in_ranges_from_the_fermi_level": {"−1.5 to 0 eV": 0.5, "−0.3 to 0 eV": 0.49, "0 to 0.3 eV": 0.49, "0 to 1.5 eV": 0.52}, "shares_at_the_fermi_level_percent": {"Ga 4p": 39, "Tm 5d": 37, "Pd 4d": 12, "Ga 4s": 3, "the rest": 9}, "states_at_the_fermi_level_per_eV_per_atom_of_its_element": {"Tm 5d": 0.57, "Pd 4d": 0.19, "Ga 4s": 0.042, "Ga 4p": 0.6}}, "ground_state": {"method": "r²SCAN", "program": "our DFT code", "energy_above_hull_meV_per_atom": 0, "magnetic_order_without_4f_moments": "none"}, "notes_on_the_results": {"notes": ["Within 1.5 eV of the Fermi level the density of states, per eV and atom and averaged over about 0.1 eV, is highest (0.73) at +1.45 eV. Within 1.5 eV of the Fermi level it is lowest (0.30) at the lower end of that range.", "The remaining notes are on the crystal's structure and ground state.", "Learned potentials relaxed some other structures of this formula and put them higher, and DFT didn't calculate them, so one may still be lower."]}, "run_times": {"this_property": ["Our DFT code, r²SCAN single point with density of states (12 atoms, 240 k-points, 1,350-point k-mesh for the density of states): 45 s on 16 vCPUs (AMD EPYC)."]}}